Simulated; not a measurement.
{"formula": "Ca3SnN", "space_group": "Pm-3m", "property": "Mössbauer parameters", "of": {"nucleus": "119Sn"}, "method": {"name": "r²SCAN", "program": "dft", "known_error": "In our tests its isomer shifts missed 27 measured ones by 0.12 mm/s on average, and its splittings were typically a quarter off, and too large for tin(II)."}, "notes": ["The parameters are for atoms at rest. Velocities are for the γ ray of 23.87 keV.", "The hyperfine field rests on the calculated magnetic order, leaves out its orbital and dipolar parts, and isn't given as a value. At Sb in Pd₂MnSb it was 15% too large (Phys. Rev. C 13, OSTI 7362589).", "The isomer shift is against CaSnO₃ or SnO₂, from the density at the nucleus by a straight line that is fitted to the measured shifts of 27 sites. How well it ranks similar crystals hasn't been tested.", "The values leave out spin–orbit coupling."], "caution": "The crystal's structure or ground state is in some doubt; see the notes after the results.", "values": {"sites": {"Sn": {"isomer_shift_mm_per_s": 1.92, "quadrupole_splitting_mm_per_s": 0, "contact_hyperfine_field_T": null}}}, "structure": {"cell": {"a": 4.885}, "sites": [["Ca", "3c", 0, 0.5, 0.5], ["Sn", "1a", 0, 0, 0], ["N", "1b", 0.5, 0.5, 0.5]], "relaxed_in": "r²SCAN", "starting_structure": "a calculated one from the Alexandria database"}, "ground_state": {"method": "r²SCAN", "program": "dft", "energy_above_hull_meV_per_atom": 0, "magnetic_order": "ferromagnetic"}, "notes_on_the_results": {"notes": ["At Sn the calculation gives a contact hyperfine field of −2.7 T, counted as positive along the crystal's net spin moment.", "By Löwdin's projections, Sn's valence shell holds 1.46 s and 3.40 p electrons. These counts move charge from anions to cations, so they compare only between sites with like neighbours, and to about 0.03 electron. In a few test crystals an s electron was worth about +3.6 mm/s of shift, and a p electron −0.4.", "The remaining notes are on the crystal's structure and ground state.", "Learned potentials relaxed some other structures of this formula and put them higher, and DFT didn't calculate them, so one may still be lower.", "DFT often gives a metal weak moments that the real one lacks, so this one's may not be real.", "Spin–orbit coupling takes the ground state's largest spin moment from 0.27 to 0.09 μB."]}, "run_times": {"this_property": ["r²SCAN single point with electric field gradients, 2 runs (5 atoms, spin-polarised): 26 s (1,458 k-points) and 48 s (3,456 k-points) on 4 vCPUs (AMD EPYC).", "r²SCAN single point (5 atoms, 686 k-points, spin-polarised): 16 s on 4 vCPUs (AMD EPYC).", "Together these used 6.0 vCPU-minutes."]}}